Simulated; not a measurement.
{"material": "amorphous SiO₂/largely crystalline HfO₂ with an oxide layer of 75% Th and 25% Ba", "family": "dipole layers between amorphous silica and largely crystalline hafnia", "design": {"dopant": "Th", "codopant": "Ba", "share": 25}, "added_cations_1e14_per_cm2": {"Ba": 1.81, "Th": 5.44}, "method": "Learned potentials made this structure. NEP89 quenched the two films, and PET-MAD relaxed them, and then, with every mass set to 25 u, melted the middle of the stack at 5000 K, held it at 3200 K for 4.5 ps, cooled it to 1400 K in 9 ps and then to 100 K, and relaxed it. r²SCAN at 500 eV (PAW, Γ point, dipole correction) then relaxed it for up to 12 steps, towards 0.12 eV/Å. Atoms tagged 0 stayed where the potentials put them, and those tagged 2 moved as one body. The undoped stacks' and crystalline oxides' values were calculated beforehand in the DFT code, with the same PAW files. A threshold shift is the vacuum step of a blank, which is the same stack with a layer of HfO₂, less this stack's.", "check_against_measurements": "This method missed its check: for six elements, differences between mean shifts were 0.32 V off, where 0.25 was allowed and predicting no change gives 0.44. That supports a large change's direction, and not its size. The other quantities are unchecked. No measured shift was compared for Ba. No measured shift was compared for Th.", "limits": "There is no silicon channel, gate metal or fixed charge, and the layer was put at the interface by hand. The potentials have no explicit long-range electrostatics. PET-MAD's energies favour large dipoles more than r²SCAN's do, so it probably exaggerates differences between layers. The slab's free faces can set its gap. The melt's height is fixed by an assumed volume for each oxide, which the added thickness mostly repeats.", "note": "This is one small glass. Its step scatters from glass to glass by 0.6 to 1.2 V, depending on the layer, so only the mean of many is a prediction. A state's shares are as the DFT code divides it among the atoms, and another division would give other shares.", "zero_of_the_shifts": "The blank only adds HfO₂ to HfO₂, which should shift nothing, yet its vacuum step lies 0.26 ± 0.05 V from that of the stack with no layer, for an unknown cause. So the zero of these shifts is unsure by about that much, and those from the blank were mostly more negative than the measured ones.", "threshold_shift_of_all_cells_V": {"mean": -0.793, "standard_error": 0.072, "cells": 128, "mean_from_the_stack_with_no_layer": -0.529}, "r2SCAN": {"vacuum_step_hafnia_less_silica_eV": -1.27, "slab_gap_eV": 4.471, "highest_filled_state_shares": {"O": 0.9, "Si": 0.0, "Hf": 0.03, "Th": 0.07, "Ba": 0.0}, "lowest_empty_state_shares": {"O": 0.4, "Si": 0.0, "Hf": 0.6, "Th": 0.0, "Ba": 0.0}, "threshold_shift_V": 0.503, "largest_force_left_eV_per_angstrom": 0.09, "dopants": {"Ba": {"effective_coordination_number": 6.59, "oxygen_bond_angstrom": 2.767, "share_of_its_oxygens_on_Si": 0.47, "share_of_its_oxygens_on_Hf": 0.47}, "Th": {"effective_coordination_number": 6.28, "oxygen_bond_angstrom": 2.353, "share_of_its_oxygens_on_Si": 0.43, "share_of_its_oxygens_on_Hf": 0.54}}, "Si_O_Si_bridges": 42, "oxygens_on_one_Si": 12, "O_O_bonds": 0}, "structure_from_the_learned_potentials": {"cell_angstrom": [10.5, 10.5, 30.0], "elements": "O Si Si O O Si Si O O Si O O O O O O Si Si O O O O O Si O O O O O Si O O Si Si Si O O O O O Si O Si O O Si O Si O O O O O O Si Si Si O Si O Si O O O O O Si Si Si O O O O O Hf O O O O O Hf O Hf O Hf O O O O Hf O O O O O Hf O Hf Hf O Hf O O Hf Hf O O O O Hf O O Hf O O Hf Hf O Hf Hf O Hf Hf O O O Hf O O O O Hf O Hf O O Hf Hf O O O O O O O O O O Th O O O O Ba O Th O Th Th Ba Th O Th O O O", "tags": "1000100101101101111100110000111110100111001011001001100111001011001001112222122121212212112222211222212112121122122112121111112121122112221111111111111111111111111111", "positions_angstrom": [[9.055, 0.253, 12.052], [0.858, 0.258, 6.793], [0.683, 7.931, 6.445], [0.767, 7.976, 8.076], [4.581, 1.906, 13.674], [5.648, 7.048, 6.7], [1.409, 3.101, 6.858], [2.562, 8.0, 13.363], [6.904, 7.275, 5.648], [3.35, 0.419, 16.757], [10.148, 8.321, 12.596], [8.52, 2.298, 8.321], [3.097, 0.301, 12.41], [9.036, 3.032, 19.084], [2.857, 6.079, 8.165], [0.809, 0.915, 11.292], [10.056, 6.815, 13.312], [4.63, 0.384, 13.113], [8.78, 6.027, 12.7], [2.09, 9.336, 10.331], [10.346, 3.455, 6.6], [1.143, 9.414, 5.911], [2.378, 1.014, 15.597], [9.316, 9.232, 11.529], [4.306, 6.373, 6.044], [8.108, 4.556, 7.099], [7.948, 8.412, 7.732], [8.141, 2.042, 5.848], [7.807, 8.658, 11.532], [8.412, 3.401, 9.609], [6.336, 5.413, 12.208], [2.294, 6.511, 10.756], [2.346, 6.716, 12.404], [8.178, 8.204, 6.112], [6.298, 9.174, 11.292], [1.36, 10.481, 8.316], [1.685, 6.778, 5.917], [3.051, 1.422, 10.031], [6.212, 9.41, 9.698], [7.602, 4.527, 14.538], [8.206, 0.493, 6.401], [6.148, 6.028, 7.848], [7.37, 5.708, 13.44], [6.993, 0.261, 7.496], [1.859, 3.236, 11.446], [2.301, 0.327, 10.969], [1.627, 2.932, 8.445], [8.802, 3.104, 6.924], [10.016, 9.183, 10.053], [5.395, 8.51, 7.429], [6.852, 3.969, 9.35], [9.111, 2.659, 10.89], [4.778, 6.251, 10.146], [9.749, 0.4, 6.915], [2.838, 5.842, 6.571], [2.414, 2.94, 9.926], [5.138, 6.364, 11.708], [3.856, 5.991, 12.685], [6.639, 9.308, 8.164], [1.596, 1.596, 6.225], [9.934, 1.612, 11.873], [2.412, 4.269, 6.285], [4.871, 9.811, 14.286], [5.756, 0.04, 11.971], [9.667, 7.594, 5.922], [8.064, 9.692, 5.406], [3.295, 5.752, 9.682], [0.899, 9.18, 9.166], [7.376, 5.182, 8.416], [8.871, 5.02, 9.353], [10.259, 2.241, 13.337], [3.464, 4.153, 9.743], [4.496, 6.571, 22.782], [4.166, 8.32, 24.593], [3.017, 10.07, 24.167], [6.975, 4.821, 24.547], [7.31, 2.032, 15.497], [9.419, 8.323, 24.59], [7.017, 10.074, 22.588], [9.623, 1.283, 16.988], [0.354, 1.321, 23.061], [3.102, 1.199, 20.744], [5.61, 4.82, 23.069], [8.362, 8.306, 20.66], [3.02, 3.07, 24.165], [1.722, 4.826, 24.543], [5.961, 4.795, 20.854], [7.023, 6.565, 22.586], [8.345, 1.22, 20.68], [7.083, 10.022, 20.497], [4.493, 3.071, 22.774], [4.492, 10.073, 22.783], [9.744, 6.574, 22.778], [1.721, 1.321, 24.533], [9.418, 4.826, 24.594], [1.846, 10.168, 20.368], [8.367, 10.045, 18.866], [8.273, 6.571, 24.17], [5.608, 1.323, 23.072], [9.416, 1.316, 24.589], [8.272, 3.072, 24.175], [5.666, 10.184, 18.973], [1.768, 3.075, 22.581], [1.928, 3.053, 20.386], [5.061, 4.712, 18.867], [7.024, 3.071, 22.589], [3.784, 3.393, 19.896], [9.744, 3.075, 22.785], [3.48, 6.085, 19.319], [9.657, 1.096, 19.015], [9.738, 10.071, 22.772], [6.977, 8.32, 24.539], [9.939, 4.861, 19.056], [1.768, 10.068, 22.58], [1.772, 6.57, 22.581], [7.459, 3.059, 20.518], [7.293, 6.526, 20.528], [4.162, 1.325, 24.593], [2.303, 4.635, 16.602], [3.02, 6.57, 24.168], [5.864, 7.952, 16.651], [4.607, 1.509, 19.341], [1.904, 6.743, 20.429], [2.997, 8.536, 20.182], [4.787, 1.23, 16.864], [3.891, 3.818, 17.389], [0.359, 4.825, 23.066], [3.412, 4.074, 14.869], [1.725, 8.323, 24.537], [8.609, 6.484, 18.86], [2.938, 0.53, 18.379], [8.271, 10.07, 24.169], [6.974, 1.325, 24.548], [9.675, 8.304, 19.104], [5.835, 8.289, 20.9], [4.164, 4.816, 24.588], [0.358, 8.324, 23.062], [5.606, 8.322, 23.069], [0.59, 8.362, 20.933], [5.835, 1.298, 20.974], [6.164, 2.891, 18.931], [0.637, 6.716, 18.895], [0.571, 1.442, 20.632], [0.885, 4.84, 20.869], [8.547, 4.838, 20.707], [1.253, 3.808, 18.522], [5.397, 7.964, 11.931], [9.817, 6.982, 14.885], [4.384, 7.713, 14.89], [9.42, 4.786, 17.034], [2.874, 6.503, 16.24], [9.153, 8.312, 17.116], [6.684, 6.882, 14.355], [0.758, 9.0, 15.763], [3.424, 9.264, 16.604], [4.585, 8.173, 18.624], [6.078, 6.53, 18.909], [7.875, 6.469, 16.531], [2.2, 2.628, 13.681], [7.15, 10.287, 16.568], [9.318, 2.984, 15.57], [6.224, 4.846, 17.007], [5.455, 3.206, 15.636], [0.485, 9.941, 18.847], [0.956, 6.031, 12.929], [0.989, 3.673, 15.377]]}, "structure_after_r2SCAN": {"cell_angstrom": [10.5, 10.5, 30.0], "elements": "O Si Si O O Si Si O O Si O O O O O O Si Si O O O O O Si O O O O O Si O O Si Si Si O O O O O Si O Si O O Si O Si O O O O O O Si Si Si O Si O Si O O O O O Si Si Si O O O O O Hf O O O O O Hf O Hf O Hf O O O O Hf O O O O O Hf O Hf Hf O Hf O O Hf Hf O O O O Hf O O Hf O O Hf Hf O Hf Hf O Hf Hf O O O Hf O O O O Hf O Hf O O Hf Hf O O O O O O O O O O Th O O O O Ba O Th O Th Th Ba Th O Th O O O", "tags": "1000100101101101111100110000111110100111001011001001100111001011001001112222122121212212112222211222212112121122122112121111112121122112221111111111111111111111111111", "positions_angstrom": [[9.064, 0.273, 12.006], [0.858, 0.258, 6.793], [0.683, 7.931, 6.445], [0.767, 7.976, 8.076], [4.601, 2.062, 13.429], [5.648, 7.048, 6.7], [1.409, 3.101, 6.858], [2.541, 8.083, 13.18], [6.904, 7.275, 5.648], [3.337, 0.562, 16.451], [10.202, 8.353, 12.493], [8.52, 2.298, 8.321], [3.164, 0.296, 12.314], [9.049, 3.224, 18.684], [2.857, 6.079, 8.165], [0.839, 0.915, 11.272], [10.076, 6.823, 13.143], [4.685, 0.52, 12.967], [8.828, 6.079, 12.43], [2.092, 9.328, 10.311], [10.346, 3.455, 6.6], [1.143, 9.414, 5.911], [2.356, 1.102, 15.283], [9.318, 9.256, 11.472], [4.306, 6.373, 6.044], [8.108, 4.556, 7.099], [7.948, 8.412, 7.732], [8.141, 2.042, 5.848], [7.808, 8.684, 11.516], [8.41, 3.419, 9.596], [6.362, 5.513, 11.966], [2.261, 6.498, 10.671], [2.349, 6.754, 12.294], [8.178, 8.204, 6.112], [6.32, 9.247, 11.264], [1.36, 10.481, 8.316], [1.685, 6.778, 5.917], [3.071, 1.443, 9.996], [6.216, 9.416, 9.678], [7.596, 4.601, 14.24], [8.206, 0.493, 6.401], [6.148, 6.028, 7.848], [7.412, 5.806, 13.183], [6.993, 0.261, 7.496], [1.77, 3.304, 11.307], [2.324, 0.33, 10.915], [1.627, 2.932, 8.445], [8.802, 3.104, 6.924], [9.99, 9.224, 9.992], [5.395, 8.51, 7.429], [6.852, 3.969, 9.35], [9.113, 2.669, 10.853], [4.752, 6.365, 10.044], [9.749, 0.4, 6.915], [2.838, 5.842, 6.571], [2.441, 2.96, 9.875], [5.137, 6.472, 11.588], [3.877, 6.069, 12.57], [6.639, 9.308, 8.164], [1.596, 1.596, 6.225], [9.952, 1.622, 11.803], [2.412, 4.269, 6.285], [4.97, 9.988, 14.159], [5.841, 0.167, 11.86], [9.667, 7.594, 5.922], [8.064, 9.692, 5.406], [3.304, 5.746, 9.651], [0.899, 9.18, 9.166], [7.376, 5.182, 8.416], [8.858, 5.043, 9.347], [10.268, 2.278, 13.244], [3.535, 4.151, 9.725], [4.504, 6.799, 22.376], [4.174, 8.548, 24.187], [3.025, 10.299, 23.762], [6.982, 5.049, 24.141], [7.307, 2.204, 15.282], [9.427, 8.552, 24.185], [7.025, 10.302, 22.182], [9.671, 1.417, 16.632], [0.361, 1.549, 22.655], [3.136, 1.426, 20.371], [5.618, 5.048, 22.663], [8.367, 8.538, 20.302], [3.028, 3.298, 23.759], [1.73, 5.054, 24.138], [5.977, 5.016, 20.467], [7.031, 6.793, 22.18], [8.377, 1.434, 20.31], [7.108, 10.259, 20.106], [4.501, 3.299, 22.368], [4.5, 10.302, 22.377], [9.752, 6.802, 22.372], [1.729, 1.549, 24.128], [9.426, 5.054, 24.188], [1.884, 10.399, 19.967], [8.394, 10.259, 18.499], [8.281, 6.799, 23.765], [5.616, 1.551, 22.666], [9.424, 1.545, 24.183], [8.28, 3.3, 23.77], [5.694, 10.418, 18.595], [1.776, 3.303, 22.175], [1.966, 3.261, 20.018], [5.076, 4.94, 18.511], [7.031, 3.3, 22.183], [3.819, 3.622, 19.563], [9.752, 3.303, 22.379], [3.514, 6.314, 18.945], [9.692, 1.291, 18.637], [9.746, 10.299, 22.366], [6.985, 8.549, 24.133], [9.959, 5.06, 18.71], [1.776, 10.296, 22.174], [1.78, 6.798, 22.175], [7.471, 3.25, 20.114], [7.333, 6.735, 20.153], [4.17, 1.554, 24.187], [2.326, 4.814, 16.317], [3.028, 6.798, 23.763], [5.878, 8.147, 16.341], [4.624, 1.744, 18.935], [1.909, 6.96, 20.025], [3.0, 8.742, 19.834], [4.748, 1.405, 16.544], [3.903, 3.966, 17.093], [0.367, 5.053, 22.66], [3.419, 4.228, 14.603], [1.733, 8.551, 24.132], [8.676, 6.706, 18.553], [2.908, 0.731, 18.055], [8.279, 10.298, 23.764], [6.982, 1.553, 24.142], [9.695, 8.529, 18.755], [5.842, 8.514, 20.502], [4.172, 5.045, 24.182], [0.365, 8.553, 22.657], [5.614, 8.55, 22.663], [0.585, 8.565, 20.532], [5.865, 1.552, 20.568], [6.184, 3.114, 18.515], [0.682, 6.933, 18.473], [0.6, 1.653, 20.249], [0.895, 5.067, 20.48], [8.558, 5.024, 20.336], [1.285, 4.01, 18.168], [5.359, 8.072, 11.876], [9.787, 6.96, 14.696], [4.412, 7.862, 14.648], [9.396, 4.999, 16.739], [2.891, 6.685, 15.944], [9.137, 8.517, 16.772], [6.742, 6.997, 14.077], [0.803, 9.028, 15.489], [3.426, 9.414, 16.342], [4.625, 8.394, 18.331], [6.15, 6.74, 18.528], [7.849, 6.674, 16.281], [2.185, 2.724, 13.517], [7.2, 10.432, 16.166], [9.305, 3.174, 15.334], [6.175, 5.089, 16.64], [5.473, 3.383, 15.34], [0.515, 10.14, 18.462], [0.987, 6.036, 12.837], [1.003, 3.801, 15.157]]}, "run_times": ["melt and quench of 2 cells with the learned potential PET-MAD, 64 runs (166 atoms): 2,287 to 4,981 s each on 4 vCPUs (AMD EPYC, Intel Xeon).", "r²SCAN relaxation, 128 runs (166 atoms): 161 to 1,592 s each on 16 vCPUs (AMD EPYC, Intel Xeon).", "HSE06 single point, 4 runs (166 atoms): 442 to 631 s each on 16 vCPUs (AMD EPYC)."]}